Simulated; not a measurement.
{"material": "β-Ga₂O₃/β-Al₁.₂₅Ga₀.₇₅O₃ on β-Al₀.₂₅Ga₁.₇₅O₃(−201)", "family": "junctions of β-Ga₂O₃'s alloys", "design": {"substrate": "beta-Al0.25Ga1.75O3", "face": "-201", "first": "beta-Ga2O3", "second": "beta-Al1.25Ga0.75O3"}, "junction": "β-Ga₂O₃/β-Al₁.₂₅Ga₀.₇₅O₃ on β-Al₀.₂₅Ga₁.₇₅O₃(−201)", "structure": "β-gallia", "substrate": "β-Al₀.₂₅Ga₁.₇₅O₃", "face": "(−201)", "method": {"program": "dft", "version": "0.2.0 for most permittivities and relaxations of superlattices", "settings": "PAW at 520 eV. Each layer is relaxed in r²SCAN as a strained bulk crystal. Its band edges are those of a dielectric-dependent hybrid, which is PBE0 with its share of exact exchange set once to the inverse of the layer's electronic permittivity in r²SCAN. r²SCAN adds the shifts from a finer k-mesh and from spin–orbit coupling. The potentials at the atoms of an r²SCAN superlattice line up the two layers, whose middles are held while the interfaces relax, and the barriers are the mean of its two interfaces'."}, "check_against_measurements": {"summary": "The barrier for electrons was compared with 10 measured junctions of β-(Al,Ga)₂O₃ on β-Ga₂O₃ (Bhuiyan et al., 2020, 2021 and 2023; Wakabayashi et al., 2018), each a valence offset from photoemission plus measured gaps, with up to 52% Al, which was rounded to eighths. Its mean error was 0.07 eV in a value and 0.12 eV in a change between two junctions, but nine of the ten come from one laboratory and are uncertain by 0.15 to 0.2 eV, and four are on (100), which isn't offered here since its calculated value depends by up to 0.2 eV on where the alloy's cell is cut. The barrier for holes, on which the type of alignment rests, failed its check, and the face's effect, alloys with In or more Al, other substrates and the gaps are unchecked.", "properties": {"barrier for electrons": {"bar": "met", "least_change_taken_as_resolved": "0.2 eV"}}, "failed": {"barrier for holes": "an error in a change of 0.133 eV, against a bar of 0.06 and 0.125 for predicting no change"}}, "warnings": "An alloy is one small ordered cell, the interfaces are undoped, and the atoms don't vibrate. Whether a layer could be grown, or would relax its strain, separate or take another structure, is untested.", "definitions": "The barrier for electrons is the second layer's conduction edge less the first's, and that for holes is the first's valence edge less the second's. Of the four methods, the last is the result, and the only one that the check against measurements speaks of. The substrate only sets the lattice in the plane. Strain is positive under tension, against a lattice that in an alloy is interpolated linearly between calculated ones.", "barriers_from_the_first_layer_into_the_second_eV": {"r²SCAN": {"electrons": 0.969, "holes": -0.022}, "HSE06": {"electrons": 0.901, "holes": 0.001}, "dielectric-dependent hybrid": {"electrons": 1.054, "holes": 0.27}, "that hybrid with spin–orbit coupling": {"electrons": 1.054, "holes": 0.27}}, "calculated_alignment": "straddling (type I)", "layers": [{"material": "β-Ga₂O₃", "is_an_ordered_model_of_an_alloy": false, "strains_along_the_cell_vectors_in_the_plane_percent": [-0.47, -0.53], "principal_strains_in_the_plane_percent": [-0.53, -0.47], "strain_along_the_growth_percent": 0.39, "mean_bonds_A": {"Ga–O": 1.993, "Ga–O in tetrahedra": 1.842}, "electronic_permittivity_r2scan": 3.76, "share_of_exact_exchange": 0.266, "orbitals_of_the_edges_r2scan": {"valence": {"O 2p": 0.986, "Ga 3d": 0.007}, "conduction": {"O 2s": 0.32, "O 2p": 0.009, "Ga 4s": 0.658, "Ga 4p": 0.013}}, "gap_eV": {"r²SCAN": 3.064, "HSE06": 4.227, "dielectric-dependent hybrid": 5.117, "that hybrid with spin–orbit coupling": 5.118}, "structure_before_relaxing_A": {"symbols": ["O", "O", "O", "O", "O", "O", "O", "O", "O", "O", "O", "O", "Ga", "Ga", "Ga", "Ga", "Ga", "Ga", "Ga", "Ga"], "cell": [[14.667511, 0.0, 0.0], [0.0, 3.023, 0.0], [3.436905, 0.0, 4.704784]], "positions": [[3.283288, 0.0, 1.020938], [10.617044, 1.5115, 1.020938], [13.003491, 0.0, 1.035052], [5.669735, 1.5115, 1.035052], [8.185865, 0.0, 1.246768], [15.519621, 1.5115, 1.246768], [9.918551, 0.0, 3.458016], [2.584795, 1.5115, 3.458016], [5.100925, 0.0, 3.669731], [12.434681, 1.5115, 3.669731], [14.821129, 0.0, 3.683846], [7.487373, 1.5115, 3.683846], [5.007575, 0.0, 0.028229], [12.341331, 1.5115, 0.028229], [13.096841, 0.0, 4.676555], [5.763085, 1.5115, 4.676555], [14.670644, 0.0, 1.811342], [7.336888, 1.5115, 1.811342], [3.433773, 0.0, 2.893442], [10.767528, 1.5115, 2.893442]]}, "structure_after_relaxing_A": {"symbols": ["O", "O", "O", "O", "O", "O", "O", "O", "O", "O", "O", "O", "Ga", "Ga", "Ga", "Ga", "Ga", "Ga", "Ga", "Ga"], "cell": [[14.667511, 0.0, 0.0], [0.0, 3.023, 0.0], [3.411629, 0.0, 4.708847]], "positions": [[3.278604, 0.0, 1.019244], [10.61236, 1.5115, 1.019244], [13.001489, 0.0, 1.038596], [5.667734, 1.5115, 1.038596], [8.178199, 0.0, 1.242697], [15.511955, 1.5115, 1.242697], [9.900941, 0.0, 3.466151], [2.567186, 1.5115, 3.466151], [5.077651, -0.0, 3.670251], [12.411407, 1.5115, 3.670251], [14.800536, 0.0, 3.689603], [7.466781, 1.5115, 3.689603], [5.018521, 0.0, 0.01266], [12.352277, 1.5115, 0.01266], [13.060619, 0.0, 4.696187], [5.726863, 1.5115, 4.696187], [14.653592, 0.0, 1.829856], [7.319836, 1.5115, 1.829856], [3.425548, 0.0, 2.878992], [10.759304, 1.5115, 2.878992]]}}, {"material": "β-Al₁.₂₅Ga₀.₇₅O₃", "is_an_ordered_model_of_an_alloy": true, "strains_along_the_cell_vectors_in_the_plane_percent": [1.91, 2.2], "principal_strains_in_the_plane_percent": [1.91, 2.2], "strain_along_the_growth_percent": -1.34, "mean_bonds_A": {"Al–O": 1.953, "Al–O in tetrahedra": 1.795, "Ga–O in tetrahedra": 1.848}, "electronic_permittivity_r2scan": 3.28, "share_of_exact_exchange": 0.305, "orbitals_of_the_edges_r2scan": {"valence": {"O 2p": 0.984, "Ga 3d": 0.008}, "conduction": {"O 2s": 0.306, "O 2p": 0.061, "Al 3s": 0.252, "Ga 4s": 0.373}}, "gap_eV": {"r²SCAN": 4.012, "HSE06": 5.128, "dielectric-dependent hybrid": 6.441, "that hybrid with spin–orbit coupling": 6.442}, "structure_before_relaxing_A": {"symbols": ["O", "O", "O", "O", "O", "O", "O", "O", "O", "O", "O", "O", "Al", "Al", "Al", "Al", "Al", "Ga", "Ga", "Ga"], "cell": [[14.667511, 0.0, 0.0], [0.0, 3.023, 0.0], [3.316208, 0.0, 4.538628]], "positions": [[3.257097, 0.0, 0.984882], [10.590852, 1.5115, 0.984882], [12.976938, 0.0, 0.998498], [5.643182, 1.5115, 0.998498], [8.153881, 0.0, 1.202736], [15.487636, 1.5115, 1.202736], [9.829839, 0.0, 3.335892], [2.496083, 1.5115, 3.335892], [5.006782, 0.0, 3.54013], [12.340537, 1.5115, 3.54013], [14.726623, 0.0, 3.553746], [7.392867, 1.5115, 3.553746], [5.006851, 0.0, 0.027232], [12.340607, 1.5115, 0.027232], [12.976868, 0.0, 4.511396], [5.643113, 1.5115, 4.511396], [14.624175, 0.0, 1.747372], [7.29042, 1.5115, 1.747372], [3.359544, 0.0, 2.791256], [10.6933, 1.5115, 2.791256]]}, "structure_after_relaxing_A": {"symbols": ["O", "O", "O", "O", "O", "O", "O", "O", "O", "O", "O", "O", "Al", "Al", "Al", "Al", "Al", "Ga", "Ga", "Ga"], "cell": [[14.667511, 0.0, 0.0], [0.0, 3.023, 0.0], [3.429805, 0.0, 4.532669]], "positions": [[3.286886, -0.0, 0.97137], [10.667602, 1.5115, 0.953561], [13.067551, -0.0, 0.943378], [5.649678, 1.5115, 0.95613], [8.242048, -0.0, 1.15119], [15.493548, 1.5115, 1.196617], [9.860456, 0.0, 3.373321], [2.528651, 1.5115, 3.353487], [5.087055, 0.0, 3.613394], [12.442256, 1.5115, 3.575668], [14.795859, -0.0, 3.517181], [7.443719, 1.5115, 3.573374], [4.970478, -0.0, 0.013348], [12.348059, 1.5115, 0.018943], [13.132461, -0.0, 4.495663], [5.749247, 1.5115, 4.549069], [14.678082, -0.0, 1.71066], [7.333993, 1.5115, 1.703516], [3.430552, 0.0, 2.832492], [10.764982, 1.5115, 2.824322]]}}], "superlattice": {"thicknesses_A": {"β-Al₁.₂₅Ga₀.₇₅O₃": 13.6, "β-Ga₂O₃": 14.1}, "atoms_held": [1, 4, 7, 10, 13, 16, 19, 22, 25, 28, 31, 34, 37, 40, 43, 46, 49, 52, 55, 58, 61, 64, 67, 70, 73, 76, 79, 82, 85, 88, 91, 94, 97, 100, 103, 106, 109, 112, 115, 118], "structure_before_relaxing_A": {"symbols": ["O", "O", "O", "O", "O", "O", "O", "O", "O", "O", "O", "O", "O", "O", "O", "O", "O", "O", "O", "O", "O", "O", "O", "O", "O", "O", "O", "O", "O", "O", "O", "O", "O", "O", "O", "O", "Al", "Al", "Al", "Al", "Al", "Al", "Al", "Al", "Al", "Al", "Al", "Al", "Al", "Al", "Al", "Ga", "Ga", "Ga", "Ga", "Ga", "Ga", "Ga", "Ga", "Ga", "O", "O", "O", "O", "O", "O", "O", "O", "O", "O", "O", "O", "O", "O", "O", "O", "O", "O", "O", "O", "O", "O", "O", "O", "O", "O", "O", "O", "O", "O", "O", "O", "O", "O", "O", "O", "Ga", "Ga", "Ga", "Ga", "Ga", "Ga", "Ga", "Ga", "Ga", "Ga", "Ga", "Ga", "Ga", "Ga", "Ga", "Ga", "Ga", "Ga", "Ga", "Ga", "Ga", "Ga", "Ga", "Ga"], "cell": [[14.667511, 0.0, 0.0], [0.0, 3.023, 0.0], [5.856791, 0.0, 27.724548]], "positions": [[3.286886, 0.0, 0.97137], [6.716691, 0.0, 5.504039], [10.146496, 0.0, 10.036708], [10.667602, 1.5115, 0.953561], [14.097407, 1.5115, 5.48623], [2.859701, 1.5115, 10.018899], [13.067551, 0.0, 0.943378], [1.829845, 0.0, 5.476047], [5.25965, 0.0, 10.008716], [5.649678, 1.5115, 0.95613], [9.079483, 1.5115, 5.488799], [12.509288, 1.5115, 10.021468], [8.242048, 0.0, 1.15119], [11.671853, 0.0, 5.683859], [15.101658, 0.0, 10.216528], [0.826037, 1.5115, 1.196617], [4.255842, 1.5115, 5.729286], [7.685647, 1.5115, 10.261955], [9.860456, 0.0, 3.373321], [13.290261, 0.0, 7.90599], [16.720066, 0.0, 12.438659], [2.528651, 1.5115, 3.353487], [5.958456, 1.5115, 7.886156], [9.388261, 1.5115, 12.418825], [5.087055, 0.0, 3.613394], [8.51686, 0.0, 8.146063], [11.946665, 0.0, 12.678732], [12.442256, 1.5115, 3.575668], [15.872061, 1.5115, 8.108337], [4.634355, 1.5115, 12.641006], [14.795859, 0.0, 3.517181], [3.558153, 0.0, 8.04985], [6.987958, 0.0, 12.582519], [7.443719, 1.5115, 3.573374], [10.873524, 1.5115, 8.106043], [14.303329, 1.5115, 12.638712], [4.970478, 0.0, 0.013348], [8.400283, 0.0, 4.546017], [11.830088, 0.0, 9.078686], [12.348059, 1.5115, 0.018943], [1.110353, 1.5115, 4.551612], [4.540158, 1.5115, 9.084281], [13.132461, 0.0, 4.495663], [16.562266, 0.0, 9.028332], [5.32456, 0.0, 13.561001], [5.749247, 1.5115, 4.549069], [9.179052, 1.5115, 9.081738], [12.608857, 1.5115, 13.614407], [14.678082, 0.0, 1.71066], [3.440376, 0.0, 6.243329], [6.870181, 0.0, 10.775998], [7.333993, 1.5115, 1.703516], [10.763798, 1.5115, 6.236185], [14.193603, 1.5115, 10.768854], [3.430552, 0.0, 2.832492], [6.860357, 0.0, 7.365161], [10.290162, 0.0, 11.89783], [10.764982, 1.5115, 2.824322], [14.194787, 1.5115, 7.356991], [2.957081, 1.5115, 11.88966], [13.568019, 0.0, 14.617251], [16.979648, 0.0, 19.326098], [5.723766, 0.0, 24.034945], [6.234264, 1.5115, 14.617251], [9.645893, 1.5115, 19.326098], [13.057522, 1.5115, 24.034945], [8.623393, 0.0, 14.636603], [12.035022, 0.0, 19.34545], [15.446651, 0.0, 24.054297], [15.957149, 1.5115, 14.636603], [4.701267, 1.5115, 19.34545], [8.112896, 1.5115, 24.054297], [3.800103, 0.0, 14.840704], [7.211732, 0.0, 19.549551], [10.623361, 0.0, 24.258398], [11.133859, 1.5115, 14.840704], [14.545488, 1.5115, 19.549551], [17.957117, 1.5115, 24.258398], [5.522845, 0.0, 17.064158], [8.934474, 0.0, 21.773005], [12.346103, 0.0, 26.481852], [12.856601, 1.5115, 17.064158], [16.26823, 1.5115, 21.773005], [19.679859, 1.5115, 26.481852], [15.367066, 0.0, 17.268258], [18.778695, 0.0, 21.977105], [7.522813, 0.0, 26.685952], [8.033311, 1.5115, 17.268258], [11.44494, 1.5115, 21.977105], [14.856569, 1.5115, 26.685952], [10.42244, 0.0, 17.28761], [13.834069, 0.0, 21.996457], [17.245698, 0.0, 26.705304], [17.756196, 1.5115, 17.28761], [6.500314, 1.5115, 21.996457], [9.911943, 1.5115, 26.705304], [15.307936, 0.0, 13.610667], [4.052054, 0.0, 18.319514], [7.463683, 0.0, 23.028361], [7.974181, 1.5115, 13.610667], [11.38581, 1.5115, 18.319514], [14.797439, 1.5115, 23.028361], [8.682523, 0.0, 18.294194], [12.094152, 0.0, 23.003041], [15.505781, 0.0, 27.711888], [16.016278, 1.5115, 18.294194], [19.427907, 1.5115, 23.003041], [8.172025, 1.5115, 27.711888], [10.275496, 0.0, 15.427863], [13.687125, 0.0, 20.13671], [17.098754, 0.0, 24.845557], [17.609251, 1.5115, 15.427863], [6.353369, 1.5115, 20.13671], [9.764998, 1.5115, 24.845557], [13.714963, 0.0, 16.476999], [17.126592, 0.0, 21.185846], [5.87071, 0.0, 25.894693], [6.381208, 1.5115, 16.476999], [9.792837, 1.5115, 21.185846], [13.204466, 1.5115, 25.894693]]}, "structure_after_relaxing_A": {"symbols": ["O", "O", "O", "O", "O", "O", "O", "O", "O", "O", "O", "O", "O", "O", "O", "O", "O", "O", "O", "O", "O", "O", "O", "O", "O", "O", "O", "O", "O", "O", "O", "O", "O", "O", "O", "O", "Al", "Al", "Al", "Al", "Al", "Al", "Al", "Al", "Al", "Al", "Al", "Al", "Al", "Al", "Al", "Ga", "Ga", "Ga", "Ga", "Ga", "Ga", "Ga", "Ga", "Ga", "O", "O", "O", "O", "O", "O", "O", "O", "O", "O", "O", "O", "O", "O", "O", "O", "O", "O", "O", "O", "O", "O", "O", "O", "O", "O", "O", "O", "O", "O", "O", "O", "O", "O", "O", "O", "Ga", "Ga", "Ga", "Ga", "Ga", "Ga", "Ga", "Ga", "Ga", "Ga", "Ga", "Ga", "Ga", "Ga", "Ga", "Ga", "Ga", "Ga", "Ga", "Ga", "Ga", "Ga", "Ga", "Ga"], "cell": [[14.667511, 0.0, 0.0], [0.0, 3.023, 0.0], [5.856791, 0.0, 27.724548]], "positions": [[3.325949, 0.0, 0.946907], [6.716691, 0.0, 5.504039], [10.14949, 0.0, 10.036788], [10.707629, 1.5115, 0.960363], [14.097407, 1.5115, 5.48623], [2.861402, 1.5115, 10.010646], [13.080945, 0.0, 0.926156], [1.829845, 0.0, 5.476047], [5.252134, -0.0, 10.007878], [5.650173, 1.5115, 0.912494], [9.079483, 1.5115, 5.488799], [12.509343, 1.5115, 10.024837], [8.192335, -0.0, 1.165275], [11.671853, 0.0, 5.683859], [15.10192, -0.0, 10.224975], [0.787554, 1.5115, 1.206815], [4.255842, 1.5115, 5.729286], [7.685155, 1.5115, 10.272875], [9.858522, -0.0, 3.371317], [13.290261, 0.0, 7.90599], [16.763778, 0.0, 12.423934], [2.529208, 1.5115, 3.341305], [5.958456, 1.5115, 7.886156], [9.437779, 1.5115, 12.427294], [5.08635, 0.0, 3.606799], [8.51686, 0.0, 8.146063], [11.967069, 0.0, 12.699115], [12.44498, 1.5115, 3.577146], [15.872061, 1.5115, 8.108337], [4.618772, 1.5115, 12.681009], [14.795339, -0.0, 3.523929], [3.558153, 0.0, 8.04985], [6.928777, -0.0, 12.58214], [7.437179, 1.5115, 3.578625], [10.873524, 1.5115, 8.106043], [14.278091, 1.5115, 12.651794], [4.994922, 0.0, -0.043714], [8.400283, 0.0, 4.546017], [11.832428, 0.0, 9.078295], [12.383505, 1.5115, -0.00275], [1.110353, 1.5115, 4.551612], [4.536072, 1.5115, 9.077082], [13.133631, 0.0, 4.498424], [16.562266, 0.0, 9.028332], [5.282855, -0.0, 13.610923], [5.746292, 1.5115, 4.548025], [9.179052, 1.5115, 9.081738], [12.618607, 1.5115, 13.643662], [14.662222, -0.0, 1.720143], [3.440376, 0.0, 6.243329], [6.859572, -0.0, 10.777136], [7.297363, 1.5115, 1.712525], [10.763798, 1.5115, 6.236185], [14.192759, 1.5115, 10.782054], [3.431971, 0.0, 2.810062], [6.860357, 0.0, 7.365161], [10.330797, 0.0, 11.895983], [10.767288, 1.5115, 2.823829], [14.194787, 1.5115, 7.356991], [2.981054, 1.5115, 11.876742], [13.534318, -0.0, 14.640532], [16.979648, 0.0, 19.326098], [5.71979, -0.0, 24.036991], [6.201978, 1.5115, 14.611457], [9.645893, 1.5115, 19.326098], [13.054619, 1.5115, 24.043972], [8.615963, -0.0, 14.649753], [12.035022, 0.0, 19.34545], [15.453531, 0.0, 24.054838], [15.966609, 1.5115, 14.673595], [4.701267, 1.5115, 19.34545], [8.111316, 1.5115, 24.052538], [3.85351, 0.0, 14.824226], [7.211732, 0.0, 19.549551], [10.620469, 0.0, 24.248767], [11.173044, 1.5115, 14.83283], [14.545488, 1.5115, 19.549551], [17.954763, 1.5115, 24.248287], [5.525632, 0.0, 17.064531], [8.934474, 0.0, 21.773005], [12.300806, -0.0, 26.494468], [12.857603, 1.5115, 17.076921], [16.26823, 1.5115, 21.773005], [19.630633, 1.5115, 26.478623], [15.368074, -0.0, 17.274861], [18.778695, 0.0, 21.977105], [7.497665, -0.0, 26.67355], [8.031884, 1.5115, 17.267088], [11.44494, 1.5115, 21.977105], [14.864267, 1.5115, 26.653449], [10.42381, 0.0, 17.278877], [13.834069, 0.0, 21.996457], [17.301057, 0.0, 26.706792], [17.763723, 1.5115, 17.280421], [6.500314, 1.5115, 21.996457], [9.93477, 1.5115, 26.692703], [15.286702, -0.0, 13.665501], [4.052054, 0.0, 18.319514], [7.461699, -0.0, 23.029309], [7.939511, 1.5115, 13.632874], [11.38581, 1.5115, 18.319514], [14.800249, 1.5115, 23.035435], [8.682551, 0.0, 18.29119], [12.094152, 0.0, 23.003041], [15.548593, 0.0, 27.663], [16.01953, 1.5115, 18.29444], [19.427907, 1.5115, 23.003041], [8.16113, 1.5115, 27.686508], [10.293649, 0.0, 15.415014], [13.687125, 0.0, 20.13671], [17.107013, 0.0, 24.847688], [17.651188, 1.5115, 15.416117], [6.353369, 1.5115, 20.13671], [9.76522, 1.5115, 24.83464], [13.714102, -0.0, 16.498198], [17.126592, 0.0, 21.185846], [5.829178, -0.0, 25.898472], [6.381194, 1.5115, 16.4765], [9.792837, 1.5115, 21.185846], [13.1788, 1.5115, 25.908389]]}}, "run_times": ["r²SCAN relaxation of a strained layer in the DFT code, 2 runs (20 atoms): 17 to 49 s each on 16 vCPUs (AMD EPYC).", "r²SCAN bands and permittivity of a strained layer in the DFT code, 2 runs (20 atoms): 136 to 167 s each on 16 vCPUs (AMD EPYC).", "r²SCAN, HSE06, dielectric-dependent hybrid and spin–orbit levels of a strained layer in the DFT code, 2 runs (20 atoms): 35 to 42 s each on 16 vCPUs (AMD EPYC).", "r²SCAN relaxation of the superlattice (120 atoms): 78 s on 16 vCPUs (Intel Xeon)."]}